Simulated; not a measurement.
{"film": "amorphous In–Sn–Zn oxide (In:Sn:Zn = 3:1:2)", "defect": "one added H", "series": "Added H atoms in amorphous In–Sn–Zn oxide (In:Sn:Zn = 3:1:2), from site to site", "method": "Plane-wave PAW DFT in our DFT code, at the one k-point (¼, ¼, ¼) and at the film's own fixed lattice. r²SCAN found the structures, with the middle of a smooth cutoff at 330 eV in the searches and then at 540 eV. HSE06, DD-PBE0 and HISS are single points at those structures, at 510 eV. DD-PBE0 has 1/ε∞ = 0.251 of exact exchange, by the film's calculated ε∞, and HISS is a double range-separated hybrid. An even number of electrons was relaxed without spin, and then tested for a lower magnetic state in r²SCAN, but in the hybrids only at saddles with a narrow gap. \"HSE06, relaxed\" is no single point, but has each structure converged again in HSE06. At each charge DFT relaxed starting structures about the site, and for a full shell that stayed there a learned potential proposed more. The lowest form at the site was taken, which needn't be the lowest in the cell. Where hops were searched, it then settled, step by step, into any lower minimum that it reaches with its electrons kept, either over less than 0.2 eV or, if that minimum is no hop away, by a way no higher than its lowest hop. Values are for the settled form unless they say otherwise. H was searched throughout one sphere, of radius 3.5 Å about an O, so its forms lie at different places. At +1 it's a hydroxyl. At −1 it was searched as H⁻ on metal, and separately as a hydroxyl beside two electrons that metals trap within 4.2 Å of the H, and a level takes the lower of those in each method unless it says otherwise. That second search mostly began by drawing two metals together as the O between them made way, or by making room for a lone pair on any Sn, Sb or Ge. It had no learned potential, hops or settling, so how fast its form arises is unknown, and charge 0 wasn't started from it. A formation energy has the Fermi level at the conduction edge, counts O from ½O₂ and H from ½H₂ at rest, and has Kumagai and Oba's correction for a charge's images. A level (q/q′) is the Fermi level at which those charges tie. Levels are counted from the same method's conduction edge in the perfect cell, with its atoms at rest, so a negative one is in the gap and a positive one in the band. That edge is at Γ, from a 2×2×2 mesh. Electrons that spread over more than a quarter of the atoms are the band's, and give no value. Atoms' shares and charges, lengths and harmonic wavenumbers are r²SCAN's. A free energy adds the ideal gas and three modes for each atom that comes or goes, and no other change in the film's vibrations or edges. To see whether the glass itself had relaxed, each full shell's form was undone, with any missing O put back in the best of up to 25 holes. A form one hop away wasn't, and may include such a gain. It's the end of one of the lowest few hops, and others may end lower. A metal counts as bonded to O and to H within 2.65 and 2.45 Å for In, 2.6 and 2.35 Å for Sn and 2.5 and 2.25 Å for Zn. A bond to O is broken or made if it passes that by 0.15 Å on both sides. Coordinates are in Å from the O, the vacant site, the H or the middle of two H.", "film's_making": "The film is modelled by 6 cubic and periodic cells of 145 atoms, with no surface and no hydrogen of their own. They're fully oxidised (In at +3, Sn at +4, Zn at +2), so no cation dopes them, and they have no carriers. A learned potential cooled each from a melt, at 30 K/ps from 1,900 to 700 K, at no pressure. Its cations began mixed at random, and cells so small can't show whether they would separate. r²SCAN relaxed the cells to zero pressure, though a cube keeps a shear stress, mostly of 1 to 2 GPa, and aged them: it put a vacancy (neutral, and +2) or a proton at each O, or a hydride beside each metal atom, relaxed, undid that and relaxed again, and kept forms that were over 0.04 eV lower with no O–O or metal–metal bond. A wider search can still find lower ones. A sputtered or ALD film isn't made so, and its structure may differ.", "known_errors": "A random sample of defects was repeated, across some tens of amorphous oxides of In or Sn with various other cations. At the same structures, 34 r²SCAN levels differed in VASP by 0.03 eV, and 70 formation energies by 0.05 (root mean squares; 2 and 4% of the gap). From each method's conduction edge, 136 levels lay on average 0.53 eV higher in r²SCAN than in the RPA with G₀W₀'s edge, and 0.38 higher in HSE06 (20 and 14% of G₀W₀'s gap). DD-PBE0's and HISS's differed from the RPA's by 2 and 4% of it (root mean squares), though their gaps are 19 and 23% wider. None of those was a one-electron level, or that of a hydroxyl's own search. At 16 sites in ten oxides with other cations than In, Ga and Zn, about 50% more starts were added to r²SCAN's search for a hydroxyl at −1. Fourteen kept their energy within 0.05 eV. One came out 0.09 eV higher, and one 0.74 lower, which lowers its level by about a third of r²SCAN's gap. The following tests are of the same methods in amorphous In–Ga–Zn oxides. At 34 sites r²SCAN's search was repeated with twice the effort and another seed. Of their 60 forms, 49 kept their energy within 0.05 eV. Seven came out lower, by up to 0.4 eV (about 30% of r²SCAN's gap), and four higher, by up to 0.75. Forms in five compositions were relaxed again in cells eight times as large, in r²SCAN at the lower cutoff and with no new search. Some bare vacancies then gave their electrons to the band, and fell by 0.4 to 1.5 eV (30% of r²SCAN's gap or more), so the small cell can hold forms that a film wouldn't. They were all three neutral ones whose filled level lay within 0.3 eV of the conduction edge, three of 13 from there to 0.7, and seven of nine at +1 within 0.6, but none of 13 deeper forms. With electrons kept at the defect, 39 levels moved by 0.05 eV (root mean square; 4% of that gap), and 81 formation energies by 0.06, but 20 others, in which more than five atoms move over 0.5 Å, by 0.18 (15%). Those tests were made before the hydroxyl was searched at −1. With about twice the starts its energy stayed within 0.05 eV at 17 of 24 sites, fell at six, by up to 0.3 eV (about 25% of r²SCAN's gap), and rose at one, by 0.4. A site then also starts from the whole cell's other minima, which lowered about one in eight, by a median of 0.3 eV and up to 1.2. Others may be missed by as much. In cells eight times as large, 20 forms with two electrons trapped beside one H were relaxed again too. Five of the nine whose filled level lay over r²SCAN's conduction edge or within 0.3 eV of it gave them to the band, but none of 11 deeper ones. With their electrons kept, their levels moved by 0.05 eV (root mean square; 3% of r²SCAN's gap). With the hydroxyl, 13 r²SCAN levels differed in VASP by 0.02 eV (2% of the gap), and 11 lay on average 0.57 eV over the RPA's, HSE06's 0.36 over, DD-PBE0's 0.04 under and HISS's 0.06 over (19, 12, 1 and 2% of G₀W₀'s gap). The correction for images puts its whole charge at the H, which by a model of two point charges lowers its level by about 0.02 eV.", "lab_check": "Nothing that this method gives for defects in this film has been checked against measurements. Against six measured amorphous oxides with Sn or Mg, HSE06's gaps were on average 31% too narrow, and HISS's and DD-PBE0's 12 and 15% off (root mean squares). What follows is of the same method in oxides of In, Ga and Zn alone. We found no measured thermodynamic level or formation energy of this defect in an amorphous film, so those and their trends with composition are unchecked. r²SCAN and HSE06 make H a shallow donor in crystalline ZnO, In₂O₃ and β-Ga₂O₃, as H or muonium is observed to be, while DD-PBE0 and HISS put its (+1/−1) level 0.3 eV under β-Ga₂O₃'s conduction edge. In dense amorphous InGaZnO₄ each method makes the lowest H⁺ stabler than the lowest H⁻ up to the conduction edge, in all eight cells, and in HSE06 no neutral atom was stable at any of 58 sites, as measured carriers and muons imply. A hydroxyl beside two trapped electrons, which was searched after that check, is stabler than the cell's lowest H⁺ at the edge in one of them in DD-PBE0 and HISS, and in none in r²SCAN or HSE06. With no bar set, H⁻'s filled level there (at the 50 or so sites where it stood out from the valence band) was on average 27% shallower in HSE06 than a measured state that grows with H but may be OH's, and 3 to 6% deeper in HISS and DD-PBE0. Five of hydrogen's harmonic wavenumbers in crystalline ZnO and In₂O₃ were 5.3% from measured ones in r²SCAN (root mean square, with the stretches' anharmonicity taken out), which just misses our bar of 5%. HSE06's gap of amorphous InGaZnO₄ is 21% under measured ones, and DD-PBE0's and HISS's are 8 to 9% over.", "cell": {"atoms": "In30 Sn10 Zn20 O85", "side_Å": 12.29, "film's_density_g/cm³": 6.55}, "site": "cell 5, site 127, an O that was chosen at random, apart from its cell's others", "cell's_gap_eV": {"r²SCAN": 1.1, "HSE06": 2.13, "DD-PBE0": 2.83, "HISS": 3.09, "HSE06, relaxed": 2.21}, "calculated_static_permittivity_in_the_correction": 14.7, "charges": [{"charge": "+1", "starting_structures": "53, of which 10 went to another place or bonding", "hydrogen_is": "a hydroxyl", "hydrogen": [{"nearest_O_Å": 1.006, "next_O_Å": 1.65, "between_those_O_Å": 2.66, "nearest_O's_metals": "Zn at 2.03 Å (5 O), In at 2.21 Å (6 O), In at 2.21 Å (6 O)", "Bader_charge_e": 0.61}], "from_the_chosen_site_Å": 1.72, "film's_change": {"furthest_move": "Zn by 1.07 Å", "move_over_0.5_Å": "2 Zn, 6 O and 1 In", "bonds_broken": "2 In–O and 3 Zn–O", "bonds_made": "1 In–O and 4 Zn–O"}, "atoms_within_3.5_Å_xyz": "H 0.00 0.00 0.00; O -0.44 0.32 -0.85; O 0.61 -0.58 1.42; Zn -0.42 -1.62 -1.49; O 0.09 2.39 0.61; In 0.97 1.93 -1.39; In -2.09 1.57 -0.10; Sn 0.27 1.29 2.27; O -1.81 -1.99 -0.08; O -1.75 0.72 2.12; In -1.05 -1.88 1.98; O 1.40 -2.20 -1.56; O 2.71 0.72 -1.37; Zn 2.56 -0.67 1.69", "H's_wavenumbers_cm⁻¹": [2903, 1252, 1106], "formation_energy_eV": {"r²SCAN": -1.16, "HSE06": -0.9, "DD-PBE0": -0.59, "HISS": -0.39, "HSE06, relaxed": -0.89}, "of_which_the_images'_correction_in_r²SCAN_eV": 0.08}, {"charge": "0", "searched_without": "any start from the hydroxyl beside trapped electrons, which with one electron may be a form too, and the lowest", "starting_structures": "2, of which 2 gave electrons to the conduction band", "no_form": "r²SCAN found none here, and the hybrids weren't tried."}, {"charge": "−1", "searched_as": "H⁻ on metal", "starting_structures": "45, of which 3 went to another place or bonding and 10 gave electrons to the conduction band", "hydrogen_is": "H on metal", "hydrogen": [{"nearest_O_Å": 2.47, "its_metals": "Zn at 1.67 Å (3 O), Zn at 1.72 Å (3 O)", "Bader_charge_e": -0.46}], "from_the_chosen_site_Å": 2.37, "film's_change": {"furthest_move": "Zn by 0.94 Å", "move_over_0.5_Å": "2 Zn", "bonds_broken": "2 Zn–O"}, "atoms_within_3.5_Å_xyz": "H 0.00 0.00 0.00; Zn -0.39 -1.42 -0.80; Zn 0.92 1.42 -0.31; O -0.95 2.16 -0.73; O 2.31 -1.24 0.17; In -2.49 0.86 0.12; O -2.37 -1.21 -0.50; O -0.08 -2.95 0.29; O -1.89 0.91 2.11; O 2.03 1.76 1.32; O 2.23 1.21 -1.73; O 0.75 -1.86 -2.35; In 2.24 -0.16 2.13; Zn -1.42 1.63 -2.72; In 2.75 -1.02 -1.87", "H's_wavenumbers_cm⁻¹": [1595, 820, 680], "highest_filled_Kohn–Sham_level_with_over_8%_on_H,_where_near_or_over_the_valence_edge_eV": {"r²SCAN": -0.96, "HSE06": -1.88, "DD-PBE0": -2.58, "HISS": -2.73, "HSE06, relaxed": -1.93}, "formation_energy_eV": {"r²SCAN": 1.3, "HSE06": 1.21, "DD-PBE0": 0.9, "HISS": 0.83, "HSE06, relaxed": 1.17}, "of_which_the_images'_correction_in_r²SCAN_eV": 0.11, "to_add_for_a_free_energy_eV": {"for its H, against 0.05 bar of H₂": {"100 °C": 0.31}}}, {"charge": "−1", "searched_as": "a hydroxyl beside two trapped electrons", "starting_structures": "119, of which 77 gave electrons to the conduction band, 6 went to another place or bonding and 3 trapped their charge elsewhere in the film", "hydrogen_is": "a hydroxyl", "hydrogen": [{"nearest_O_Å": 0.973, "next_O_Å": 1.81, "between_those_O_Å": 2.69, "nearest_O's_metals": "Zn at 2.02 Å (4 O), In at 2.19 Å (6 O), In at 2.63 Å (6 O)", "Bader_charge_e": 0.58}], "trapped_electrons": {"of_the_highest_filled_level": "In with 4 O has 19% (and gains 0.63 e), In with 4 O has 12% (and gains 0.35 e)", "closest_of_those_metals": "In–In at 3.00 Å, against 3.54 in the perfect film"}, "from_the_chosen_site_Å": 1.78, "film's_change": {"furthest_move": "O by 2.50 Å", "move_over_0.5_Å": "3 O, 2 Zn and 1 In", "bonds_broken": "6 In–O and 3 Zn–O", "bonds_made": "2 In–O and 3 Zn–O"}, "atoms_within_3.5_Å_xyz": "H 0.00 0.00 0.00; O -0.01 -0.89 0.39; O -0.82 1.30 -0.95; Zn 1.57 1.66 -0.78; In -2.42 0.00 -0.13; Zn -0.27 -2.30 -1.03; In 1.74 -0.94 1.71; O 2.18 1.07 1.07; O -2.27 0.09 1.97; O -2.20 -2.01 -0.93; O 2.41 0.49 -2.01; O 2.43 -2.11 -0.10; Zn -1.32 0.79 -2.94; O -0.79 2.71 1.78; Sn -1.08 3.17 -0.18", "H's_wavenumbers_cm⁻¹": [3529, 996, 697], "trapped_electrons'_Kohn–Sham_level_eV": {"r²SCAN": 0.09, "HSE06": -0.38, "DD-PBE0": -1.02, "HISS": -0.8, "HSE06, relaxed": -0.5}, "formation_energy_eV": {"r²SCAN": 0.99, "HSE06": 0.85, "DD-PBE0": 0.56, "HISS": 0.8, "HSE06, relaxed": 0.8}, "of_which_the_images'_correction_in_r²SCAN_eV": 0.12, "relaxed_at_+1,_in_r²SCAN_at_the_lower_cutoff": {"over_the_form_given_at_+1_eV": 0.48, "film's_furthest_atom_from_its_first_place_Å": 2.79}}], "level_(+1/−1)_from_the_conduction_edge_eV": {"r²SCAN": 1.07, "HSE06": 0.88, "DD-PBE0": 0.58, "HISS": 0.59, "HSE06, relaxed": 0.85}, "that_level_with_each_form_at_−1_eV": {"searched as H⁻ on metal": {"r²SCAN": 1.23, "HSE06": 1.06, "DD-PBE0": 0.75, "HISS": 0.61, "HSE06, relaxed": 1.03}, "searched as a hydroxyl beside two trapped electrons": {"r²SCAN": 1.07, "HSE06": 0.88, "DD-PBE0": 0.58, "HISS": 0.59, "HSE06, relaxed": 0.85}}, "stable_charge_at_the_conduction_edge,_before_any_hop": {"r²SCAN": "+1", "HSE06": "+1", "DD-PBE0": "+1", "HISS": "+1", "HSE06, relaxed": "+1"}, "those_methods_agree_on_it": true, "notes": ["At charge +1, the film doesn't go back once the defect is undone, but in r²SCAN stays 0.06 eV over where it began.", "In the second form at −1, in r²SCAN, the highest filled level lies over the conduction edge or within 0.3 eV of it, so in a larger cell the band may take its electrons.", "In the second form at −1, the film doesn't go back once the defect is undone, but in r²SCAN stays 0.98 eV over where it began."], "note_on_the_runs": "A run of rough relaxations has up to four, with the time of all and the steps of the longest.", "run_times": ["rough r²SCAN relaxations of a search, in our DFT code, 64 runs (145 to 146 atoms): 53 to 2,770 s each on 4 vCPUs (AMD EPYC, Intel Xeon).", "relaxations with a learned potential, and not DFT, 2 runs (146 atoms): 6 to 7 s each on one shared H100.", "r²SCAN relaxation and single point, in our DFT code, 6 runs (145 to 146 atoms): 140 to 537 s each on 8 vCPUs (AMD EPYC, Intel Xeon).", "single points in HSE06, DD-PBE0, HISS, with the search for lower states, in our DFT code, 4 runs (145 to 146 atoms): 38 to 42 s each on one H100.", "HSE06 relaxation and single point, in our DFT code, 4 runs (145 to 146 atoms): 19 to 27 s each on one H100.", "r²SCAN force constants by finite differences, in our DFT code, 3 runs (146 atoms): 150 to 544 s each on 8 vCPUs (AMD EPYC, Intel Xeon).", "the molecule H₂ in each method, in our DFT code (2 atoms): 128 s on 8 vCPUs (AMD EPYC).", "single points in r²SCAN, HSE06, DD-PBE0, HISS, with the search for lower states, in our DFT code (145 atoms): 110 s on one H100.", "single points in HSE06, with the search for lower states, in our DFT code (145 atoms): 33 s on one H100."]}